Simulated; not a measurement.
{"formula": "Mn2Pd6Au", "space_group": "Fmmm", "property": "relaxed structure and formation energy", "method": {"name": "r²SCAN", "program": "dft", "known_error": "On magnetic metals in our tests, it missed measured formation enthalpies by 0.08 eV per atom and volumes by 2% on average. Its competing phases and elements may have used any of our builds. Put on one zero, their energies agreed within 0.13 meV per atom in nine of ten, but about one magnetic run in fifty ended in another state."}, "notes": ["A learned potential took the relaxation's first steps, and DFT finished it. No distortion of lower symmetry was looked for, except any that an order of spins or orbitals brings, so the crystal may be unstable against one.", "The values with spin–orbit coupling rest on a further run, with no atom moved and the spins started along c. All the others leave it out.", "The hull is built from a list of measured and predicted phases of these elements, in the same method. Most of those were relaxed by a learned potential and then loosely by DFT, which in a few left the potential's cell as it was.", "In our tests the cohesive energies of 22 transition metals missed by 0.4 eV per atom on average, and a compound carries its elements' errors in proportion.", "The states at the Fermi level are averaged over about 0.1 eV.", "A label such as Pd1 counts that element's sites, in the structure's order.", "The formation energy is relative to antiferromagnetic δ-Mn (lower in r²SCAN than its usual form), fcc Pd (ferromagnetic in r²SCAN, unlike the real metal; the moments lower that metal by about 10 meV per Pd atom) and fcc Au.", "Our list of phases has no other structure of this formula, so none was compared.", "r²SCAN can give a metal moments that are too large, or that the real one lacks, and can choose the wrong order."], "structure": {"cell": {"a": 4.012, "b": 11.347, "c": 11.969}, "sites": [["Mn", "8i", 0, 0, 0.3363], ["Pd", "8h", 0, 0.3328, 0], ["Pd", "16m", 0, 0.1622, 0.1702], ["Au", "4a", 0, 0, 0]], "relaxed_in": "r²SCAN", "before_relaxation": {"source": "a calculated one from the Alexandria database", "space_group": "Fmmm", "cell": {"a": 4.021, "b": 11.489, "c": 12.067}, "sites": [["Mn", "8i", 0, 0, 0.3386], ["Pd", "8h", 0, 0.3319, 0], ["Pd", "16m", 0, 0.161, 0.1708], ["Au", "4a", 0, 0, 0]]}}, "values": {"formation_energy_eV_per_atom": -0.336, "energy_above_hull_meV_per_atom": 14, "cohesive_energy_eV_per_atom": 4.17, "band_gap_eV": 0.0, "states_at_fermi_level_per_eV_per_atom": 0.51, "unenhanced_sommerfeld_coefficient_mJ_per_K2_per_mol_of_atoms": 1.2, "density_g_per_cm3": 11.52, "volume_Å3_per_atom": 15.13, "magnetic_order": "antiferromagnetic", "kind_of_order_is_decided_in_this_method": true, "net_moment_μB_per_formula_unit": 0.0, "formation_energy_with_spin_orbit_eV_per_atom": -0.338, "band_gap_with_spin_orbit_eV": 0.0, "states_at_fermi_level_with_spin_orbit_per_eV_per_atom": 0.51, "dimensions_of_bonding": 3, "is_polar": false, "nearest_neighbours_Å": {"Mn–Pd": 2.71, "Pd–Au": 2.75}, "neighbours": {"Mn": "8 Pd (2 at 2.71, 4 at 2.72 and 2 at 2.73 Å), 2 Au at 2.80 Å and 2 Mn at 2.88 Å [cuboctahedron]", "Pd1": "2 Mn at 2.73 Å, 8 Pd (2 at 2.75, 2 at 2.81 and 4 at 2.86 Å) and 2 Au at 2.76 Å [cuboctahedron]", "Pd2": "3 Mn (1 at 2.71 and 2 at 2.72 Å), 1 Au at 2.75 Å and 8 Pd at 2.76 to 2.86 Å [cuboctahedron]", "Au": "8 Pd (4 at 2.75 and 4 at 2.76 Å) and 4 Mn at 2.80 Å [cuboctahedron]"}, "lowest_mixture_of_other_formulas": [{"formula": "MnPd2Au", "space_group": "P4/mmm", "share_of_atoms": 0.444, "formation_energy_eV_per_atom": -0.409, "structure_is_from": "Alexandria"}, {"formula": "Mn3Pd11", "space_group": "Cmmm", "share_of_atoms": 0.389, "formation_energy_eV_per_atom": -0.321, "structure_is_from": "our own calculations"}, {"formula": "MnPd5", "space_group": "Cmmm", "share_of_atoms": 0.167, "formation_energy_eV_per_atom": -0.261, "structure_is_by_analogy": true}], "energy_above_that_mixture_meV_per_atom": 14}, "run_times": {"relaxation_and_ground_state": ["The learned potential PET-OMat, first guess at the structure, which DFT may not use (9 atoms): 7 s on 4 vCPUs (AMD EPYC).", "r²SCAN single point, 5 runs (9 atoms, spin-polarised): from 13 s (81 k-points) to 36 s (375 k-points, light settings) on 4 vCPUs (AMD EPYC), summing to 1.9 min.", "r²SCAN single point, 10 runs (spin-polarised): from 15 s (18 atoms, 160 k-points, light settings) to 52 s (18 atoms, 180 k-points, light settings) on 16 vCPUs (AMD EPYC), summing to 3.8 min.", "r²SCAN relaxation, 3 runs (9 atoms, spin-polarised): from 19 s (324 k-points, 5 steps) to 29 s (648 k-points, 5 steps) on 16 vCPUs (AMD EPYC), summing to 72 s.", "r²SCAN single point with band energies (9 atoms, 648 k-points, bands at 259 k-points, spin-polarised): 44 s on 16 vCPUs (AMD EPYC).", "r²SCAN single point with density of states (9 atoms, 192 k-points, 1,536-point k-mesh for the density of states, spin-polarised): 42 s on 16 vCPUs (Intel Xeon).", "r²SCAN+SOC single point with density of states (9 atoms, 192 k-points, 1,536-point k-mesh for the density of states): 70 s on 16 vCPUs (AMD EPYC).", "Together these used 2.2 vCPU-hours."]}}